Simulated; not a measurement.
{"formula": "SrBiTaO6", "space_group": "P-31c", "property": "surface energy and band edges", "of": {"face": "(1 0 -1 2)", "termination": "2 O, with O at 0.11 Å beneath it as cut"}, "method": {"name": "r²SCAN on a slab, with HSE06 for the band edges that are marked so", "program": "dft", "known_error": "In our tests on ten faces, ionisation energies were on average 0.4 eV off in HSE06 and 0.8 in r²SCAN, and up to 1.1 and 1.7 too low (MgO), and seven faces' affinities 0.3 and 0.4 eV off on average, and up to 0.9 and 1.2; the surface energy is untested."}, "notes": ["The band edges are the crystal's own, and leave out the face's states in the gap.", "The cut breaks 5.1 Sr–O (2.57 Å), 2.6 Bi–O (2.10 Å) and 2.6 Ta–O (2.00 Å) bonds per nm², for the two new faces together.", "The slab is bare and stoichiometric. A learned potential (PET-OMat) chose its cut and starting positions, from which r²SCAN relaxed it, with its middle held. A reconstruction may have been missed.", "The remaining notes are on the crystal's structure and ground state.", "The gap in r²SCAN is typically 20 to 30% too narrow, by our tests."], "values": {"surface_energy_J_per_m2": 0.76, "ionisation_energy_eV": 7.61, "electron_affinity_eV": 5.46, "ionisation_energy_hse06_eV": 8.33, "electron_affinity_hse06_eV": 5.23, "gap_at_face_eV": 1.75, "filled_surface_states_above_valence_top_eV": 0.4, "tensile_surface_stress_averaged_over_directions_N_per_m": 0.7, "outer_atoms_move_out_from_slab_middle_A": {"O": -0.06}}, "structure": {"cell": {"a": 5.475, "c": 10.594}, "sites": [["Sr", "2b", 0, 0, 0], ["Bi", "2c", "1/3", "2/3", 0.25], ["Ta", "2d", "2/3", "1/3", 0.25], ["O", "12i", 0.0145, 0.386, 0.6438]], "relaxed_in": "r²SCAN", "starting_structure": "a calculated one from the Alexandria database", "slab": {"atoms": 90, "thickness_A": 17.7, "surface_cell": {"a": 5.48, "b": 14.22, "gamma": 90.0}}}, "ground_state": {"method": "r²SCAN", "program": "dft", "energy_above_hull_meV_per_atom": 80, "magnetic_order": "none"}, "notes_on_the_results": {"notes": ["The values leave out spin–orbit coupling, which takes the crystal's gap from 2.15 to 2.18 eV, and can move both band edges."]}, "run_times": {"this_property": ["The learned potential PET-OMat, first guess at the structure, which DFT may not use (18 atoms): 11 s on 4 vCPUs (AMD EPYC).", "The learned potential PET-OMat, screening and relaxations of candidate slabs, 3 runs (at most 128 atoms): from 89 s (1 face) to 10 min (13 faces) on 16 vCPUs (AMD EPYC), summing to 14 min.", "r²SCAN relaxation in a fixed cell, 7 runs (cell with vacuum): from 35 s (36 atoms, 6 k-points, 9 steps) to 2.6 min (90 atoms, 28 k-points, 6 steps) on 16 vCPUs (Intel Xeon), summing to 8.5 min.", "r²SCAN single point, 11 runs: from 14 s (36 atoms, 6 k-points, cell with vacuum) to 3.5 min (90 atoms, 60 k-points, cell with vacuum) on 16 vCPUs (Intel Xeon), summing to 11 min.", "r²SCAN single point (18 atoms, 56 k-points): 34 s on 4 vCPUs (Intel Xeon).", "r²SCAN single point with band energies, 2 runs (bands at 22 k-points, cell with vacuum): 2.2 min (72 atoms, 12 k-points) and 2.7 min (90 atoms, 8 k-points) on 16 vCPUs (Intel Xeon).", "r²SCAN single point with band energies, 2 runs (18 atoms, bands at 1 k-point): 19 s (32 k-points) and 20 s (48 k-points) on 4 vCPUs (Intel Xeon).", "HSE06 single point with band energies (18 atoms, 48 k-points, bands at 1 k-point): 41 s on 16 vCPUs (Intel Xeon).", "HSE06 single point, 3 runs (cell with vacuum): from 98 s (36 atoms, 6 k-points) to 4.3 min (54 atoms, 8 k-points) on 16 vCPUs (Intel Xeon), summing to 8.0 min.", "Together these used 12 vCPU-hours.", "These runs were for 3 cuts of its faces together."]}}